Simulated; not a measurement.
{"formula": "Na5Co3F14", "space_group": "P2_1/c", "property": "magnetic ground state among collinear orders", "method": {"name": "r²SCAN+U (U = 2.3 eV on Co)", "program": "dft", "known_error": "On oxides and halides with a U in our tests, it told rightly whether a magnet has a net moment or is an antiferromagnet in 158 of 184, missed measured ordered moments by 0.3 μB on average, and gave an order to 10 of 11 that really have none. Its competing phases and elements may have used any of our builds. Put on one zero, their energies agreed within 0.13 meV per atom in nine of ten, but about one magnetic run in fifty ended in another state."}, "notes": ["The moments are spins alone, and a site's is that within a sphere whose radius is about 0.4 of its atom's shortest bond.", "A label such as Co3 counts that element's sites, in the structure's order.", "In our tests on five chlorides and bromides, the gap in r²SCAN with a U was up to 1.5 eV too narrow. We have tested no fluoride, whose gap may be several eV too narrow.", "With a U, an order of the d orbitals can distort a crystal far more than it really does."], "caution": "Some of these results are doubtful; see the notes after them.", "values": {"magnetic_order": "ferrimagnetic", "kind_of_order_is_decided_in_this_method": true, "net_moment_μB_per_formula_unit": 4.0, "magnetisation_T": 0.17, "site_moments_μB": {"Co3": -3.09, "Co1": 3.13, "Co2": 3.11, "F5": -0.16, "F3": 0.1, "F1": 0.09, "F7": 0.14, "F2": 0.15}, "list_of_orders": [{"order": "the ground state's order (spins opposed in all of the Co1–Co3 pairs at 3.64 Å, all of the Co2–Co3 pairs at 3.68 Å and none of the Co1–Co2 pairs at 5.07 Å)", "energy_meV_per_magnetic_atom": -45}, {"order": "spins opposed in all of the Co1–Co3 pairs at 3.64 Å, all of the Co2–Co3 pairs at 3.68 Å and half of the Co1–Co2 pairs at 5.07 Å", "energy_meV_per_magnetic_atom": -44}, {"order": "spins opposed in all of the Co1–Co3 pairs at 3.64 Å, all of the Co2–Co3 pairs at 3.68 Å and all of the Co1–Co2 pairs at 5.07 Å", "energy_meV_per_magnetic_atom": -44}, {"order": "parallel spins", "energy_meV_per_magnetic_atom": 0}]}, "measured": ["Measured on Na5Co3F14 (phase not stated): saturation moment per atom 0.141 μB (powder, extrapolated to 0 K).", "Measured on Na5Co3F14 (chiolite, P4/mnc): saturation moment per atom 0.141 μB (4.2 K).", "Measured on Na5Co3F14 (chiolite type, P4/mnc): saturation moment per atom 0.141 μB."], "structure": {"cell": {"a": 7.352, "b": 7.282, "c": 12.51, "beta": 125.81}, "sites": [["Na", "2a", 0, 0, 0], ["Na", "4e", 0.0017, 0.1907, 0.75], ["Na", "4e", 0.4642, 0.7348, 0.2221], ["Co", "2b", 0.5, 0, 0], ["Co", "2c", 0, 0, 0.5], ["Co", "2d", 0.5, 0, 0.5], ["F", "4e", 0.0795, 0.7202, 0.1062], ["F", "4e", 0.1879, 0.1472, 0.646], ["F", "4e", 0.1881, 0.5642, 0.3725], ["F", "4e", 0.2295, 0.5721, 0.978], ["F", "4e", 0.3702, 0.5618, 0.8272], ["F", "4e", 0.3912, 0.2486, 0.4339], ["F", "4e", 0.4195, 0.0194, 0.1168]], "relaxed_in": "r²SCAN+U (U = 2.3 eV on Co)", "starting_structure": "a calculated one from the Materials Cloud three-dimensional crystals database, as copied in the data set Massive Atomic Diversity"}, "ground_state": {"method": "r²SCAN+U", "program": "dft", "energy_above_hull_meV_per_atom": 4}, "notes_on_the_results": {"notes": ["By their coarse meshes of k-points, the list's energies can be several meV off.", "The crystal's relaxation moved far from the starting structure.", "The crystal's relaxation began in space group P4/mnc with 44 atoms in the primitive cell, and didn't keep that symmetry.", "Spins are opposed in all of the Co1–Co3 pairs at 3.64 Å and in all of the Co2–Co3 pairs at 3.68 Å. The pairs that F bridges at over 140° are Co–F–Co at 3.68 Å (146°), all opposed.", "This is the lowest state found from 16 collinear starts. The list's distances and energies, per Co, are from rougher runs with fewer k-points, on one structure close to the final one. With the two compared states relaxed and with the full k-points, this state lies 41 meV per Co below parallel spins. The list leaves out further states, from −29 up.", "The electrons with a U may settle in several states, and this is the lowest that a search found in this cell. The orbitals with a U have less symmetry than the starting structure, and the atoms were free to follow."]}}